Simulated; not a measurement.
{"formula": "LaRh6Sn4", "space_group": "P-6m2", "property": "optical response and colour of a metal", "method": {"name": "r²SCAN", "program": "dft", "known_error": "In our tests on 21 metals, its reflectance near 633 nm missed the measured one by 4 percentage points in the median, but by 19 to 28 in copper, TiN and AuAl₂, and in an earlier test by 38 in VN."}, "notes": ["The spectrum is that of independent particles, without local fields or spin–orbit coupling. The free electrons' damping isn't calculated, but taken as 0.1 eV. The transitions between bands are smeared by 0.1 eV, and their lifetimes, which would smooth peaks and dips, are left out.", "A reflectance is a flat surface's at normal incidence, and the colour is that of its mirror reflection in daylight. They and ε are means over polarisations. The film is free-standing and has that mean ε, and the sunlight is AM1.5G. The sphere is far smaller than the wavelength, and a value for a range is a mean over photon energy.", "r²SCAN misplaces the f levels of La, so the transitions from or to them are unreliable.", "The lowest plasmon is taken as the first energy at which ε₁ rises through zero with an ε₂ under 2, or under 5 if that zero is sharp. The strongest peak of energy loss can lie far higher. Over 8 eV ε₁ often grazes zero, so the plasmon can be many eV wide, and another zero could have counted. Its energy hasn't been tested against measurement."], "structure": {"cell": {"a": 7.574, "c": 4.085}, "sites": [["La", "1a", 0, 0, 0], ["Rh", "3j", 0.5333, 0.4667, 0], ["Rh", "3k", 0.2026, 0.7974, 0.5], ["Sn", "1c", "1/3", "2/3", 0], ["Sn", "3k", 0.8024, 0.1976, 0.5]], "relaxed_in": "r²SCAN", "starting_structure": "a guess, made by putting other elements into another crystal's structure, and relaxing or resizing it with learned potentials"}, "values": {"unscreened_plasma_energy_of_free_electrons_eV": 3.17, "least_unscreened_plasma_energy_over_polarisations_eV": 3.11, "polarisation_of_plasmon_and_onset": "none, as they are those of the mean ε", "lowest_plasmon_eV": 14.42, "interband_onset_eV": null, "reflectance_percent": {"450 nm": 50, "550 nm": 54, "633 nm": 54, "650 nm": 55}, "permittivity_at_633_nm": {"ε1": 0.0, "ε2": 21}, "interband_ε2": {"0.5 eV": 43, "0.75 eV": 41, "1 eV": 33, "1.25 eV": 32, "1.5 eV": 30, "2 eV": 21, "3 eV": 12, "5 eV": 7.3}, "colour_CIELAB": {"L*": 78, "a*": -1, "b*": 4, "C*": 4}, "sunlight_absorbed_by_an_opaque_piece_percent": 44, "daylight_through_a_10_nm_film_percent": 24, "width_of_hyperbolic_range_eV": 0.0, "absorption_of_a_small_sphere_in_water_um2_per_um3": {"400 to 700 nm": 16, "700 to 1350 nm": 4.6}, "mean_interband_ε2_from_800_to_2500_nm": 35}, "ground_state": {"method": "r²SCAN", "program": "dft", "energy_above_hull_meV_per_atom": 14, "magnetic_order": "none"}, "notes_on_the_results": {"notes": ["The free electrons' plasma energy is 3.17 eV (3.1 across c and 3.3 along c). The mean ε₁ first rises through zero at 0.45 eV, but with an ε₂ of 52 that is too damped to count as a plasmon. The lowest zero that is sharp, or has little loss, is the plasmon at 14.42 eV.", "Up to 8 eV, the mean ε₂ of the transitions between bands has a local peak of 44 at 0.6 eV. It is already over 1 at 0.3 eV, the lowest energy that is looked at, so no onset is given. A clear window, in which it stays under 1 just above the plasmon, is looked for only where the plasmon lies under 5 eV.", "At 633 nm, by axis, ε is −0.23 + 18i across c and 0.46 + 28i along c. Depending on the polarisation, it reflects 52% across c and 58% along c, a contrast of 6 points.", "The absorption of a small sphere of it in water has no strong, clear peak between 0.5 and 5 eV, but rises to 62 μm² per μm³ by 5 eV. The sphere's plasmon needs ε₁ near −3.5 and a small ε₂.", "From 3.57 eV to 4.84 eV, ε₁ is negative for one polarisation and positive for another, and that is the widest of several such stretches. But to count as hyperbolic it has to be larger in size than ε₂ in both, and no such range is 0.05 eV wide. Within that stretch it comes nearest at 3.92 eV, where ε is 1.9 + 9.0i across c and −1.9 + 11i along c."]}, "run_times": {"this_property": ["r²SCAN single point with independent-particle optics (11 atoms, 396 k-points, 188 bands, k·p interpolation between the k-points): 2.5 min on 4 vCPUs (AMD EPYC)."]}}